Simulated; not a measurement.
{"formula": "HfTaV2Ge2", "space_group": "P4mm", "property": "plasma frequency and Fermi velocity", "method": {"name": "r²SCAN", "program": "The DFT code and BoltzTraP2 26.3.1", "known_error": "In our tests on 28 metals, its plasma frequencies missed the measured ones by 13% in the median and were mostly too high, most of all in the magnets Fe and FeSn, at 1.7 and 2.6 times the measured."}, "notes": ["BoltzTraP2 interpolated the bands from 905 irreducible k-points. The sums over the Fermi surface are at 300 K, without spin–orbit coupling. The plasma frequency is Drude's, unscreened. All electrons are taken to have one mean free path λ, which isn't calculated. Correlations that make electrons heavier are left out.", "These are the figures of the magnetic order that is given, and can change much with that order."], "caution": "The crystal's structure or ground state is in some doubt; see the notes after the results.", "structure": {"cell": {"a": 3.631, "c": 7.181}, "sites": [["Hf", "1a", 0, 0, 0], ["Ta", "1b", 0.5, 0.5, 0.2712], ["V", "2c", 0.5, 0, 0.632], ["Ge", "1a", 0, 0, 0.3787], ["Ge", "1b", 0.5, 0.5, 0.887]], "relaxed_in": "r²SCAN", "starting_structure": "a calculated one from the Open Quantum Materials Database"}, "values": {"plasma_frequency_eV": 3.3, "rms_fermi_velocity_1e5_m_per_s": 4.12, "resistivity_times_mean_free_path_1e-16_ohm_m2": 20.0, "lowest_plasma_frequency_eV": 2.66, "highest_plasma_frequency_eV": 3.58, "resistivity_times_mean_free_path_along_best_axis_1e-16_ohm_m2": 17.2, "resistivity_times_mean_free_path_along_worst_axis_1e-16_ohm_m2": 29.7}, "ground_state": {"method": "r²SCAN", "program": "dft", "energy_above_hull_meV_per_atom": 16, "magnetic_order": "antiferromagnetic", "kind_of_order_is_decided_in_this_method": false}, "notes_on_the_results": {"notes": ["The plasma frequency is 3.58 eV in the ab plane and 2.66 along c, with a root mean square of 3.30. On their own k-mesh, these sums have 0.39 states per eV and atom at the Fermi level.", "The resistivity times λ is 17.2 × 10⁻¹⁶ Ω m² in the ab plane and 29.7 along c, with a harmonic mean of 20.0.", "The remaining notes are on the crystal's structure and ground state.", "The magnetic order is undecided, since the lowest states are too close to rank with confidence. Only some starts reach its moments, and DFT often gives such a metal moments that the real one lacks, so this one's may not be real."]}, "run_times": {"this_property": ["r²SCAN single point with band energies, 5 runs (6 atoms, 968 k-points, spin-polarised): from 22 s (bands at 150 k-points) to 43 s (bands at 905 k-points) on 16 vCPUs (AMD EPYC), summing to 2.8 min.", "BoltzTraP2, band interpolation and Boltzmann transport, 3 runs (6 atoms, 12 bands): from 6 s (150 irreducible k-points) to 8 s (905 irreducible k-points) on 4 vCPUs (AMD EPYC), summing to 20 s.", "Together these used 46 vCPU-minutes."]}}